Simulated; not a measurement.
{"formula": "Ag8Zn4Bi", "space_group": "I4/mmm", "property": "relaxed structure and formation energy", "method": {"name": "r²SCAN", "program": "dft", "known_error": "On alloys and other crystals with few anions or none in our tests, it missed measured formation enthalpies by 0.05 eV per atom and volumes by 1.5% on average. Its competing phases and elements may have used any of our builds. Put on one zero, their energies agreed within 0.13 meV per atom in nine of ten, but about one magnetic run in fifty ended in another state."}, "notes": ["A learned potential took the relaxation's first steps, and DFT finished it. No distortion of lower symmetry was looked for, except any that an order of spins or orbitals brings, so the crystal may be unstable against one.", "The values with spin–orbit coupling rest on a further run, with no atom moved. All the others leave it out.", "The hull is built from a list of measured and predicted phases of these elements, in the same method. Most of those were relaxed by a learned potential and then loosely by DFT, which in a few left the potential's cell as it was.", "In our tests the cohesive energies of 22 transition metals missed by 0.4 eV per atom on average, and a compound carries its elements' errors in proportion.", "Without spin–orbit coupling, which lowers free atoms of Tl, Pb, Bi and Po, the cohesive energy is too high.", "The states at the Fermi level are averaged over about 0.1 eV.", "A label such as Ag1 counts that element's sites, in the structure's order.", "The formation energy is relative to fcc Ag, hcp Zn and rhombohedral Bi.", "Our list of phases has no other structure of this formula, so none was compared."], "structure": {"cell": {"a": 9.331, "c": 5.212}, "sites": [["Ag", "8i", 0.3508, 0, 0], ["Ag", "8j", 0.2805, 0.5, 0], ["Zn", "8f", 0.25, 0.25, 0.25], ["Bi", "2a", 0, 0, 0]], "relaxed_in": "r²SCAN", "before_relaxation": {"source": "a calculated one from the Alexandria database", "space_group": "I4/mmm", "cell": {"a": 9.44, "c": 5.258}, "sites": [["Ag", "8i", 0.3508, 0, 0], ["Ag", "8j", 0.2823, 0.5, 0], ["Zn", "8f", 0.25, 0.25, 0.25], ["Bi", "2a", 0, 0, 0]]}}, "values": {"formation_energy_eV_per_atom": -0.006, "energy_above_hull_meV_per_atom": 29, "cohesive_energy_eV_per_atom": 2.4, "band_gap_eV": 0.0, "states_at_fermi_level_per_eV_per_atom": 0.3, "unenhanced_sommerfeld_coefficient_mJ_per_K2_per_mol_of_atoms": 0.71, "density_g_per_cm3": 9.76, "volume_Å3_per_atom": 17.46, "magnetic_order": "none", "formation_energy_with_spin_orbit_eV_per_atom": -0.002, "band_gap_with_spin_orbit_eV": 0.0, "states_at_fermi_level_with_spin_orbit_per_eV_per_atom": 0.31, "dimensions_of_bonding": 3, "is_polar": false, "nearest_neighbours_Å": {"Zn–Zn": 2.61, "Ag–Zn": 2.69, "Ag–Ag": 2.78, "Ag–Bi": 3.27}, "neighbours": {"Ag1": "9 Ag at 2.78 to 3.27 Å, 4 Zn at 2.83 Å and 1 Bi at 3.27 Å", "Ag2": "4 Zn at 2.69 Å, 6 Ag (2 at 2.88, 2 at 2.90 and 2 at 2.96 Å) and 2 Bi at 3.31 Å [distorted icosahedron]", "Zn": "2 Zn at 2.61 Å, 8 Ag (4 at 2.69 and 4 at 2.83 Å) and 2 Bi at 3.55 Å [distorted icosahedron]", "Bi": "12 Ag (4 at 3.27 and 8 at 3.31 Å) and 8 Zn at 3.55 Å"}, "lowest_mixture_of_other_formulas": [{"formula": "Ag2Zn", "space_group": "P-62m", "share_of_atoms": 0.923, "formation_energy_eV_per_atom": -0.038, "structure_is_from": "Alexandria"}, {"formula": "Bi", "share_of_atoms": 0.077}], "energy_above_that_mixture_meV_per_atom": 29}, "notes_on_the_results": {"notes": ["No lower state came from starting with parallel spins."]}, "run_times": {"relaxation_and_ground_state": ["The learned potential PET-MAD, first guess at the structure, which DFT may not use (13 atoms): 13 s on 4 vCPUs (Intel Xeon).", "r²SCAN single point, 5 runs (13 atoms): from 14 s (160 k-points, light settings) to 29 s (384 k-points) on 4 vCPUs (AMD EPYC), summing to 1.8 min.", "r²SCAN relaxation (13 atoms, 160 k-points, 4 steps): 8 s on 16 vCPUs (AMD EPYC).", "r²SCAN single point with band energies (13 atoms, 180 k-points, bands at 129 k-points): 9 s on 16 vCPUs (AMD EPYC).", "r²SCAN single point with density of states (13 atoms, 6×6×6 k-mesh, 12×12×12 k-mesh for the density of states): 18 s on 16 vCPUs (AMD EPYC).", "r²SCAN+SOC single point with density of states (13 atoms, 6×6×6 k-mesh, 12×12×12 k-mesh for the density of states): 56 s on 16 vCPUs (AMD EPYC).", "Together these used 32 vCPU-minutes."]}}